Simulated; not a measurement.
{"material": "amorphous SiO₂/largely crystalline HfO₂ with an oxide layer of 50% Dy and 50% Y", "family": "dipole layers between amorphous silica and largely crystalline hafnia", "design": {"dopant": "Dy", "codopant": "Y", "share": 50}, "added_cations_1e14_per_cm2": {"Dy": 3.63, "Y": 3.63}, "method": "Learned potentials made this structure. NEP89 quenched the two films, and PET-MAD relaxed them, and then, with every mass set to 25 u, melted the middle of the stack at 5000 K, held it at 3200 K for 4.5 ps, cooled it to 1400 K in 9 ps and then to 100 K, and relaxed it. r²SCAN in our DFT code at 500 eV (PAW, Γ point, dipole correction) then relaxed it for up to 12 steps, towards 0.12 eV/Å. Atoms tagged 0 stayed where the potentials put them, and those tagged 2 moved as one body. The undoped stacks' and crystalline oxides' values were calculated beforehand in our DFT code, with the same PAW files. A threshold shift is the vacuum step of a blank, which is the same stack with a layer of HfO₂, less this stack's. The learned potential is poor for open 4f shells, so it melted Y in place of Dy, and only the DFT relaxation tells the two apart. There Dy is trivalent, with its 4f electrons held in the core, so their levels are left out of the gap.", "check_against_measurements": "This method missed its check: for six elements, differences between mean shifts were 0.32 V off, where 0.25 was allowed and predicting no change gives 0.44. That supports a large change's direction, and not its size. The other quantities are unchecked. Measured with Dy alone, in other stacks: about −0.25 V from a 1 nm cap, of which an unknown share reached the interface (Van Elshocht et al., Journal of Vacuum Science and Technology B 27, 209, 2009). Measured with Y alone, in other stacks: −0.14 V for 0.1 nm of its oxide, and −0.22 V for 0.7 nm (Zheng et al., IEEE Transactions on Electron Devices, 2022).", "limits": "There is no silicon channel, gate metal or fixed charge, and the layer was put at the interface by hand. The potentials have no explicit long-range electrostatics. PET-MAD's energies favour large dipoles more than r²SCAN's do, so it probably exaggerates differences between layers. The slab's free faces can set its gap. The melt's height is fixed by an assumed volume for each oxide, which the added thickness mostly repeats.", "note": "This is one small glass. Its step scatters from glass to glass by 0.6 to 1.2 V, depending on the layer, so only the mean of many is a prediction. A state's shares are as our DFT code divides it among the atoms, and another division would give other shares.", "caution": "Some of these results are doubtful; see the notes after them.", "zero_of_the_shifts": "The blank only adds HfO₂ to HfO₂, which should shift nothing, yet its vacuum step lies 0.26 ± 0.05 V from that of the stack with no layer, for an unknown cause. So the zero of these shifts is unsure by about that much, and those from the blank were mostly more negative than the measured ones.", "threshold_shift_of_all_cells_V": {"mean": -0.301, "standard_error": 0.07, "cells": 128, "mean_from_the_stack_with_no_layer": -0.036}, "r2SCAN": {"vacuum_step_hafnia_less_silica_eV": -0.494, "slab_gap_eV": 4.244, "highest_filled_state_shares": {"Si": 0.0, "O": 0.96, "Hf": 0.04, "Dy": 0.0, "Y": 0.0}, "lowest_empty_state_shares": {"Si": 0.0, "O": 0.39, "Hf": 0.6, "Dy": 0.0, "Y": 0.0}, "threshold_shift_V": -1.122, "largest_force_left_eV_per_angstrom": 0.095, "dopants": {"Dy": {"effective_coordination_number": 6.02, "oxygen_bond_angstrom": 2.327, "share_of_its_oxygens_on_Si": 0.25, "share_of_its_oxygens_on_Hf": 0.75}, "Y": {"effective_coordination_number": 4.34, "oxygen_bond_angstrom": 2.214, "share_of_its_oxygens_on_Si": 0.75, "share_of_its_oxygens_on_Hf": 0.19}}, "Si_O_Si_bridges": 41, "oxygens_on_one_Si": 14, "O_O_bonds": 0}, "structure_from_the_learned_potentials": {"cell_angstrom": [10.5, 10.5, 29.0], "elements": "Si O Si O O O O O O Si O O O O Si Si O Si O Si O O O O Si O Si Si O O Si O O Si Si Si O O O Si O Si O O O Si Si Si Si O O O O O O O O O O O Si Si O O Si O O Si O O O O Hf O O O O O O O O O O O Hf Hf Hf O Hf O O O O O Hf Hf O O Hf O Hf O O O Hf O O O O Hf Hf O O Hf O O O O Hf Hf O O Hf Hf O O Hf O O Hf O O O Hf Hf O O O Hf O Hf O Hf O O O O O Dy Dy O O O Dy Y O O Y O O Y Y Dy O", "tags": "11101010110010101110000110000110000010011010110111100110111000100001110011112122211211121222111221212222121122212221211121121112211112211221222211111111111111111111", "positions_angstrom": [[4.134, 9.784, 11.443], [10.381, 0.958, 10.138], [4.87, 6.753, 15.083], [9.895, 1.526, 6.037], [6.548, 2.761, 12.623], [2.95, 8.216, 5.315], [4.067, 6.459, 13.714], [3.954, 6.67, 8.74], [9.148, 2.684, 11.739], [9.854, 1.146, 11.692], [7.539, 0.433, 5.269], [5.524, 9.154, 5.24], [1.292, 6.896, 11.735], [8.316, 4.594, 7.681], [6.868, 8.872, 10.61], [4.426, 3.384, 8.563], [3.154, 3.212, 12.475], [7.219, 4.471, 8.86], [1.901, 2.524, 10.324], [0.412, 2.685, 6.58], [1.203, 8.597, 7.226], [1.874, 0.763, 8.204], [1.94, 2.366, 6.164], [7.278, 5.9, 9.616], [8.102, 6.177, 10.973], [10.326, 4.081, 6.015], [7.068, 9.426, 5.71], [8.041, 10.284, 8.31], [0.317, 2.795, 8.209], [5.95, 8.165, 9.496], [10.11, 3.318, 15.559], [9.375, 7.399, 7.26], [2.1, 6.208, 6.809], [9.219, 7.242, 5.643], [4.06, 9.236, 5.97], [2.875, 1.327, 7.014], [0.621, 1.441, 12.682], [3.12, 4.274, 8.234], [8.546, 5.795, 5.318], [7.632, 3.402, 11.654], [5.833, 9.68, 11.607], [1.636, 7.568, 6.036], [7.737, 7.728, 11.382], [5.764, 4.244, 8.21], [7.42, 3.349, 10.019], [3.371, 2.384, 11.112], [8.265, 1.59, 6.146], [4.445, 8.186, 8.946], [0.533, 6.759, 10.355], [4.476, 3.044, 10.137], [7.718, 10.023, 9.854], [0.289, 7.352, 5.11], [3.415, 0.221, 5.971], [9.685, 5.908, 10.695], [3.629, 8.965, 10.134], [9.588, 9.929, 7.974], [5.713, 5.345, 15.248], [3.756, 0.831, 11.253], [9.052, 10.456, 12.362], [7.849, 1.303, 7.724], [10.303, 8.498, 8.024], [2.657, 5.803, 8.284], [1.44, 5.876, 9.339], [7.112, 9.356, 7.342], [8.732, 4.411, 6.137], [4.313, 8.902, 7.521], [8.168, 8.371, 5.109], [0.978, 1.705, 9.215], [3.726, 9.254, 12.874], [0.066, 8.102, 9.571], [4.19, 2.051, 7.66], [7.878, 3.098, 5.644], [6.212, 10.447, 19.273], [8.225, 3.246, 19.858], [4.283, 6.473, 20.073], [8.239, 6.379, 15.604], [0.775, 4.314, 23.89], [5.663, 1.891, 18.76], [4.276, 4.314, 23.89], [0.776, 9.563, 23.891], [9.528, 1.905, 21.881], [4.356, 0.021, 20.19], [0.306, 3.239, 19.641], [7.776, 9.562, 23.89], [7.822, 1.515, 16.349], [2.415, 3.461, 19.903], [6.171, 6.682, 19.406], [4.277, 9.563, 23.89], [2.352, 6.74, 19.526], [6.027, 9.88, 22.071], [6.025, 1.907, 21.881], [9.527, 9.88, 22.07], [8.942, 1.147, 17.901], [5.747, 8.158, 15.07], [7.106, 4.959, 16.69], [2.526, 8.412, 23.461], [4.273, 7.123, 23.828], [0.805, 5.704, 20.284], [9.527, 3.163, 23.463], [9.969, 1.686, 15.462], [4.277, 5.748, 22.36], [7.778, 4.314, 23.891], [7.779, 7.121, 23.831], [4.278, 1.873, 23.838], [9.471, 4.851, 19.679], [2.526, 4.632, 22.072], [6.435, 0.045, 17.227], [1.39, 9.221, 14.662], [9.527, 4.627, 22.068], [6.027, 3.163, 23.464], [9.527, 8.412, 23.462], [7.797, 0.57, 20.28], [0.776, 7.121, 23.835], [4.278, 0.501, 22.365], [2.521, 7.158, 21.877], [4.258, 3.668, 20.553], [0.777, 1.872, 23.836], [2.797, 2.034, 18.678], [2.396, 5.143, 16.515], [10.064, 6.454, 16.343], [2.528, 1.91, 21.883], [2.172, 8.63, 19.05], [9.534, 1.613, 19.701], [2.526, 3.165, 23.465], [0.756, 0.538, 20.161], [6.809, 8.568, 19.085], [2.573, 0.077, 19.293], [6.028, 4.63, 22.073], [6.027, 7.156, 21.879], [6.1, 3.289, 20.001], [7.777, 5.846, 20.314], [4.8, 1.236, 14.721], [9.046, 5.562, 17.922], [7.778, 0.498, 22.363], [0.776, 5.75, 22.361], [1.26, 6.372, 15.143], [6.273, 2.902, 16.192], [7.777, 1.871, 23.833], [0.778, 0.5, 22.364], [3.456, 3.615, 15.817], [7.779, 5.747, 22.361], [9.53, 7.156, 21.879], [6.026, 8.413, 23.461], [2.528, 9.884, 22.074], [2.78, 4.866, 18.526], [7.832, 10.404, 15.043], [7.745, 5.012, 12.044], [3.049, 10.381, 17.331], [4.323, 1.767, 16.877], [4.992, 3.392, 14.139], [8.6, 3.566, 16.143], [6.181, 4.667, 18.569], [0.626, 4.108, 16.557], [7.466, 8.479, 16.645], [0.864, 3.588, 12.404], [3.669, 6.902, 16.245], [6.369, 6.782, 17.408], [2.27, 7.606, 13.464], [10.377, 3.994, 14.127], [9.842, 8.416, 16.472], [5.796, 10.075, 13.986], [10.09, 10.35, 14.337], [1.96, 8.569, 16.66], [1.29, 6.67, 17.692]]}, "structure_after_r2SCAN": {"cell_angstrom": [10.5, 10.5, 29.0], "elements": "Si O Si O O O O O O Si O O O O Si Si O Si O Si O O O O Si O Si Si O O Si O O Si Si Si O O O Si O Si O O O Si Si Si Si O O O O O O O O O O O Si Si O O Si O O Si O O O O Hf O O O O O O O O O O O Hf Hf Hf O Hf O O O O O Hf Hf O O Hf O Hf O O O Hf O O O O Hf Hf O O Hf O O O O Hf Hf O O Hf Hf O O Hf O O Hf O O O Hf Hf O O O Hf O Hf O Hf O O O O O Dy Dy O O O Dy Y O O Y O O Y Y Dy O", "tags": "11101010110010101110000110000110000010011010110111100110111000100001110011112122211211121222111221212222121122212221211121121112211112211221222211111111111111111111", "positions_angstrom": [[4.164, 9.803, 11.438], [10.377, 0.965, 10.137], [4.893, 6.948, 15.004], [9.895, 1.526, 6.037], [6.528, 2.745, 12.625], [2.95, 8.216, 5.315], [4.105, 6.603, 13.634], [3.954, 6.67, 8.74], [9.128, 2.668, 11.742], [9.846, 1.141, 11.696], [7.539, 0.433, 5.269], [5.524, 9.154, 5.24], [1.353, 7.054, 11.709], [8.316, 4.594, 7.681], [6.883, 8.846, 10.605], [4.426, 3.384, 8.563], [3.166, 3.228, 12.463], [7.223, 4.461, 8.865], [1.934, 2.499, 10.31], [0.412, 2.685, 6.58], [1.203, 8.597, 7.226], [1.874, 0.763, 8.204], [1.94, 2.366, 6.164], [7.342, 5.885, 9.619], [8.142, 6.156, 10.993], [10.326, 4.081, 6.015], [7.068, 9.426, 5.71], [8.041, 10.284, 8.31], [0.317, 2.795, 8.209], [5.968, 8.138, 9.486], [10.144, 3.498, 15.517], [9.375, 7.399, 7.26], [2.1, 6.208, 6.809], [9.219, 7.242, 5.643], [4.06, 9.236, 5.97], [2.875, 1.327, 7.014], [0.616, 1.463, 12.669], [3.12, 4.274, 8.234], [8.546, 5.795, 5.318], [7.617, 3.38, 11.656], [5.853, 9.662, 11.591], [1.636, 7.568, 6.036], [7.758, 7.707, 11.37], [5.764, 4.244, 8.21], [7.411, 3.334, 10.018], [3.404, 2.394, 11.11], [8.265, 1.59, 6.146], [4.457, 8.181, 8.949], [0.561, 6.795, 10.374], [4.49, 3.084, 10.138], [7.724, 10.007, 9.849], [0.289, 7.352, 5.11], [3.415, 0.221, 5.971], [9.742, 5.912, 10.78], [3.655, 8.971, 10.136], [9.588, 9.929, 7.974], [5.744, 5.554, 15.206], [3.837, 0.857, 11.2], [9.057, 10.454, 12.38], [7.849, 1.303, 7.724], [10.303, 8.498, 8.024], [2.657, 5.803, 8.284], [1.451, 5.893, 9.354], [7.112, 9.356, 7.342], [8.732, 4.411, 6.137], [4.313, 8.902, 7.521], [8.168, 8.371, 5.109], [0.98, 1.703, 9.217], [3.744, 9.376, 12.894], [0.034, 8.1, 9.566], [4.19, 2.051, 7.66], [7.878, 3.098, 5.644], [6.279, 10.713, 19.263], [8.286, 3.551, 19.918], [4.347, 6.759, 20.031], [8.26, 6.653, 15.6], [0.842, 4.63, 23.874], [5.731, 2.151, 18.763], [4.344, 4.63, 23.874], [0.843, 9.879, 23.874], [9.595, 2.221, 21.864], [4.423, 0.259, 20.163], [0.367, 3.541, 19.628], [7.844, 9.878, 23.873], [7.823, 1.751, 16.309], [2.489, 3.67, 19.905], [6.231, 6.944, 19.363], [4.345, 9.879, 23.874], [2.402, 6.982, 19.508], [6.094, 10.196, 22.054], [6.092, 2.223, 21.865], [9.595, 10.196, 22.053], [8.918, 1.527, 17.898], [5.773, 8.355, 15.004], [7.136, 5.197, 16.66], [2.593, 8.728, 23.445], [4.34, 7.439, 23.812], [0.827, 6.035, 20.27], [9.595, 3.479, 23.447], [9.994, 1.865, 15.457], [4.344, 6.064, 22.344], [7.846, 4.63, 23.875], [7.846, 7.437, 23.814], [4.345, 2.189, 23.821], [9.529, 5.143, 19.677], [2.594, 4.948, 22.056], [6.445, 0.315, 17.205], [1.423, 9.385, 14.652], [9.595, 4.943, 22.052], [6.094, 3.479, 23.448], [9.595, 8.728, 23.445], [7.863, 0.846, 20.262], [0.844, 7.437, 23.818], [4.346, 0.817, 22.348], [2.588, 7.474, 21.86], [4.326, 3.968, 20.534], [0.845, 2.188, 23.82], [2.871, 2.245, 18.69], [2.399, 5.331, 16.505], [10.083, 6.707, 16.339], [2.596, 2.226, 21.866], [2.173, 8.863, 19.043], [9.588, 1.921, 19.697], [2.594, 3.481, 23.449], [0.814, 0.838, 20.145], [6.857, 8.832, 18.993], [2.62, 0.286, 19.31], [6.095, 4.946, 22.056], [6.095, 7.472, 21.862], [6.166, 3.549, 20.0], [7.853, 6.174, 20.285], [4.833, 1.425, 14.744], [9.067, 5.75, 17.879], [7.845, 0.814, 22.347], [0.844, 6.066, 22.344], [1.234, 6.533, 15.121], [6.284, 3.14, 16.176], [7.844, 2.187, 23.816], [0.846, 0.816, 22.348], [3.487, 3.81, 15.826], [7.846, 6.063, 22.345], [9.597, 7.472, 21.862], [6.094, 8.729, 23.444], [2.595, 10.2, 22.057], [2.792, 5.094, 18.512], [7.838, 10.598, 15.041], [7.745, 4.989, 12.045], [3.104, 10.585, 17.348], [4.367, 1.96, 16.902], [5.008, 3.557, 14.166], [8.61, 3.804, 15.991], [6.275, 4.922, 18.564], [0.635, 4.29, 16.536], [7.464, 8.722, 16.616], [0.887, 3.591, 12.355], [3.654, 7.12, 16.128], [6.358, 7.014, 17.359], [2.277, 7.732, 13.485], [10.481, 4.109, 14.07], [9.874, 8.681, 16.454], [5.838, 10.298, 13.949], [10.096, 10.468, 14.391], [2.003, 8.801, 16.656], [1.322, 6.898, 17.661]]}, "notes_on_the_results": {"known_limit": "Where our DFT code holds a lanthanide's 4f shell in the core, it uses pslibrary's PAW files with an added f projector. That projector was set by agreement with VASP, so a repeat in VASP isn't wholly independent. "}, "run_times": ["melt and quench of 2 cells with the learned potential PET-MAD, 64 runs (164 atoms): 2,441 to 5,552 s each on 4 vCPUs (AMD EPYC, Intel Xeon).", "r²SCAN relaxation in our DFT code, 128 runs (164 atoms): 108 to 2,228 s each on 16 vCPUs (AMD EPYC, Intel Xeon).", "HSE06 single point in our DFT code, 4 runs (164 atoms): 458 to 1,429 s each on 16 vCPUs (AMD EPYC, Intel Xeon)."]}